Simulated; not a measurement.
{"formula": "K4La3InO8", "space_group": "R-3m", "property": "spin–orbit splittings at the band edges", "method": {"name": "r²SCAN with spin–orbit coupling", "program": "dft", "known_error": "In our tests on 11 semiconductors with no atom heavier than tellurium, r²SCAN's split-off energies were typically 5% under the measured ones (in Carrier and Wei, arXiv:cond-mat/0403409), while its gaps are usually too narrow, and its spin splittings have had only one test against measurement (Sakano et al., arXiv:1205.3005)."}, "notes": ["The bands, and so the gap, were made self-consistent with spin–orbit coupling, with no atom moved.", "The crystal has an inversion, which with time reversal keeps every level twofold, so no band's spins are split.", "The remaining notes are on the crystal's structure and ground state.", "The gap in r²SCAN is typically 20 to 30% too narrow, by our tests."], "structure": {"cell": {"a": 7.229, "c": 18.65}, "sites": [["K", "3a", 0, 0, 0], ["K", "9e", 0.5, 0, 0], ["La", "9d", 0.5, 0, 0.5], ["In", "3b", 0, 0, 0.5], ["O", "6c", 0, 0, 0.2312], ["O", "18h", 0.158, 0.842, 0.5643]], "relaxed_in": "r²SCAN", "starting_structure": "a calculated one from the Alexandria database"}, "values": {"r²SCAN_gap_without_the_coupling_eV": 2.79, "r²SCAN_gap_with_the_coupling_eV": 2.71, "valence_top_at": "Γ", "conduction_bottom_at": "Γ", "valence_spin_splitting_meV": 0, "valence_spin_splitting_coefficient_α_eV_Å": 0, "conduction_spin_splitting_meV": 0, "conduction_spin_splitting_coefficient_α_eV_Å": 0}, "ground_state": {"method": "r²SCAN", "program": "dft", "energy_above_hull_meV_per_atom": 59, "magnetic_order": "none"}, "notes_on_the_results": {"notes": ["Without the coupling, neither edge is a threefold level that lies clear of the other bands, so no split-off energy is given."]}, "run_times": {"this_property": ["r²SCAN+SOC single point with band energies (16 atoms, 50 k-points, with a search for the band edges over many further k-points): 20 s on 16 vCPUs (AMD EPYC)."]}}